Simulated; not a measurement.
{"formula": "Mn2Fe5", "space_group": "P-1", "property": "Bader charges", "method": {"name": "r²SCAN, with Bader's analysis of the density", "program": "our DFT code", "known_error": "In our tests on over 100 crystals, our DFT code's and VASP's mean charges of an element differed by 0.01 e in the median, and by about 0.3 e at most, in perchlorates, where our DFT code's match a calculation with all the electrons."}, "notes": ["Sites are numbered by element in the order of the structure's list, and are given only where an element's atoms differ by 0.05 e or more.", "A Bader charge is not an oxidation state: in a salt it's usually smaller, and in an alloy it also counts how the atoms share the space.", "Our own script averages the atoms' charges, and gives any maximum of the density on a bond between two like atoms of a non-metal or metalloid to those atoms.", "Electrons between the atoms, as in an electride, count as an atom's unless the density has a maximum there.", "The remaining notes are on the crystal's structure and ground state.", "r²SCAN puts the magnetic metals Cr, Fe and Co too low in energy beside many of their compounds, so one that has been made can seem unstable, most of all where that element is among its competing phases.", "r²SCAN can give a metal moments that are too large, or that the real one lacks, and can choose the wrong order."], "structure": {"cell": {"a": 4.758, "b": 6.108, "c": 6.366, "alpha": 89.97, "beta": 97.79, "gamma": 108.83}, "sites": [["Mn", "2i", 0.0047, 0.2529, 0.0025], ["Mn", "2i", 0.2876, 0.3182, 0.418], ["Fe", "2i", 0.1563, 0.5385, 0.7091], ["Fe", "2i", 0.1512, 0.0394, 0.7113], ["Fe", "2i", 0.2734, 0.8226, 0.425], ["Fe", "2i", 0.4427, 0.1034, 0.1412], ["Fe", "2i", 0.4465, 0.6202, 0.1423]], "relaxed_in": "r²SCAN", "starting_structure": "a calculated one from the Alexandria database"}, "values": {"mean_charges_e": {"Mn": 0.29, "Fe": -0.12}, "charges_of_unlike_sites_e": {"Mn1": 0.32, "Mn2": 0.26, "Fe1": -0.15, "Fe2": -0.14, "Fe3": -0.04, "Fe4": -0.11, "Fe5": -0.13}, "mean_basin_volumes_Å3": {"Mn": 12.0, "Fe": 12.5}}, "ground_state": {"method": "r²SCAN", "program": "our DFT code", "energy_above_hull_meV_per_atom": 112, "magnetic_order": "ferrimagnetic"}, "run_times": {"this_property": ["Our DFT code, r²SCAN single point with Bader charges (14 atoms, 540 k-points, spin-polarised): 2.6 min on 16 vCPUs (AMD EPYC)."]}}